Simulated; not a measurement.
{"title": "On β-ZrF₄(100), one Zr atom takes 2 Br in exchange for the surface's halide", "sort": "ligand exchange", "process": "A model of a step in thermal atomic layer etching. Materials and reagents are varied systematically, so this pair needn't be a known or workable etch.", "surface": "β-ZrF₄(100). The reacting atom is one of the top Zr atoms, chosen for its low coordination. It starts with 6 F as neighbours, of which 1 F is terminal.", "notation": "Each energy is that of its equation's right side less the left, so it's negative where energy is released. What isn't in square brackets is a gas.", "series": [{"series": "On fluorides and fluorinated surfaces, a metal atom takes 2 Br in exchange for the surface's halide", "what_changes": "the surface", "here": "β-ZrF₄(100)"}, {"series": "On surfaces of ZrF₄, a metal atom takes 2 Br in exchange for the surface's halide", "what_changes": "the face or the site", "here": "β-ZrF₄(100)"}, {"series": "On β-ZrF₄(100), one Zr atom takes 2 of an anionic ligand in exchange for the surface's halide", "what_changes": "the ligand", "here": "Br"}, {"series": "On β-ZrF₄(100), one Zr atom takes one Br after another", "what_changes": "their number", "here": 2}], "method": {"slab": "The slab was cut from the crystal, at r²SCAN+rVV10's lattice, as a stoichiometric and nonpolar one whose ending the learned potential PET-MAD chose. Both its sides were relaxed in r²SCAN+rVV10 before its lowest atoms were held. For this record DFT relaxed all but the 54 held atoms of the slab's 160 (Zr₃₂F₁₂₈), in a periodic cell of 12.59 by 12.59 Å at 75° (1.54 nm²) that is 32.5 Å high.", "dft": "Plane-wave PAW DFT in our DFT code, with a cutoff of 570 eV (around which the plane waves fade out), the Γ point alone, Gaussian smearing of 0.02 eV and a dipole correction. Each gas is one molecule in a box, at the same cutoff. Structures were converged on r²SCAN+rVV10's own forces, to 0.03 eV/Å unless a doubt says otherwise, by our optimiser, in which a learned potential only chooses the next point. Each energy is then a single point with a search for lower electronic states, magnetic ones included. The values in HSE06-D3(BJ), rev-vdW-DF2, RPBE and ωB97M-V are such single points on r²SCAN+rVV10's structures, and not those methods' own minima or saddles. RPBE has no dispersion term, so can put a state that dispersion binds, as it does a large adsorbed molecule, far too high.", "search": "Each changed surface was searched with the potential PET-MAD-S 1.6, learned from r²SCAN without spin, with D3(BJ) added, in 144 to 480 relaxations from random starts, short hot dynamics, ligands placed anew and hops of anions. Only forms in which every ligand is whole and bonded to the reacting atom, and no other metal atom has moved by over 1.6 Å, were counted. Those counts include a deeper search, from new starts and with more moves of anions, for the surface with 2 Br on its Zr atom and 2 F fewer and the surface without its Zr atom and 4 F. The vacancy was also searched without the limit on moves, which gained 0.1 eV at most. Molecules' shapes and spins were searched with the learned potential OrbMol-v2. DFT relaxed the lowest one or few of each, and its own lowest is given. A lower form may exist.", "crystal": "The bulk crystal is ZrF₄ in the space group C2/c, relaxed in r²SCAN+rVV10, with a 3×3×4 mesh of k-points."}, "known_errors": ["This sort missed our check against the temperatures at which chlorosilanes and TiCl₄ begin to etch fluoride powders, which tests only an order. Over 17 cases, the energy of an atom's whole removal from one flat face in r²SCAN+rVV10 put 28 of 38 like pairs (74%) in the measured order, where the mark was 75% and chance gives 50%. Those cases rest on seven slabs, and no other ligand or sort of surface was tested.", "A search with twice the effort and another seed led DFT to a form of one of the changed surfaces over 0.1 eV lower in 11 of 46 repeated cases (by up to 1.33 eV). Those repeats were made without any deeper search. On halides, slabs with 1.5 to 2.1 times the atoms changed 12 cases' energies by 0.076 eV on average (2.1% of their mean size), and by at most 0.22. VASP, on the same structures and where it found the same total moments, changed 26 cases' energies by 0.035 eV on average (1.3% of their mean size), and by at most 0.18. A finer k-mesh changed 24 cases' energies by 0.007 eV on average (0.2% of their mean size), and by at most 0.08.", "With two or more ligands on the atom, one search alone can miss a far lower form. ", "Molecules and crystals passed our check of the changes between like cases, against measured or tabulated enthalpies, which include the vibrations that these energies lack. r²SCAN+rVV10's mean errors, with their shares of the enthalpies' mean size, were 0.17 eV (5%) for 19 sublimations of halides, 0.10 eV (9%) for 13 gaseous dimers and adducts, 0.31 eV (33%) for 9 gas reactions that each exchange two to four F for Cl (half of it from InF₃ alone) and 0.33 eV (35%) for 4 reactions that form gaseous acetylacetonates. In the first two groups its values mostly lie above the enthalpies. On r²SCAN+rVV10's structures the four shares were 4, 8, 50 and 52% in HSE06-D3(BJ); 11, 10, 39 and 46% in rev-vdW-DF2; 43, 42, 41 and 53% in RPBE; 4, 5, 35 and 24% in ωB97M-V.", "Energies are electronic ones, extrapolated to no smearing, with no zero-point, thermal or entropy terms and no spin–orbit coupling. They hold for this slab and coverage, and the slab's size wasn't varied for this case.", "These are differences between minima. No barrier was calculated, nor any decomposition of the ligands, and each gas is the one written molecule, though some would condense or form larger ones."], "values": [{"quantity": "energy to take up the last ligand from its acid", "definition": "[the surface with 1 Br on its Zr atom and 1 F fewer] + HBr → [the surface with 2 Br on its Zr atom and 2 F fewer] + HF", "eV": {"r²SCAN+rVV10": 0.35, "HSE06-D3(BJ)": 0.23, "rev-vdW-DF2": 0.43, "RPBE": 0.72, "ωB97M-V": 0.33}, "agreement": "The 4 methods with dispersion agree on the sign, and span 0.20 eV, or 57% of r²SCAN+rVV10's value. RPBE, without dispersion, has the same sign as r²SCAN+rVV10."}, {"quantity": "energy for the atom to leave with its ligands", "definition": "[the surface with 2 Br on its Zr atom and 2 F fewer] → [the surface without its Zr atom and 4 F] + ZrF₂Br₂", "eV": {"r²SCAN+rVV10": 3.22, "HSE06-D3(BJ)": 2.97, "rev-vdW-DF2": 2.31, "RPBE": -0.02, "ωB97M-V": 3.32}, "agreement": "The 4 methods with dispersion agree on the sign, and span 1.01 eV, or 31% of r²SCAN+rVV10's value."}, {"quantity": "energy for the atom to leave as its plain halide", "definition": "[the starting surface] → [the surface without its Zr atom and 4 F] + ZrF₄", "eV": {"r²SCAN+rVV10": 3.45, "HSE06-D3(BJ)": 3.1, "rev-vdW-DF2": 2.56, "RPBE": 0.65, "ωB97M-V": 3.49}, "agreement": "The 4 methods with dispersion agree on the sign, and span 0.93 eV, or 27% of r²SCAN+rVV10's value. RPBE, without dispersion, has the same sign as r²SCAN+rVV10."}, {"quantity": "energy of the whole removal from this site", "definition": "[the starting surface] + 2 HBr → [the surface without its Zr atom and 4 F] + ZrF₂Br₂ + 2 HF", "eV": {"r²SCAN+rVV10": 3.81, "HSE06-D3(BJ)": 3.34, "rev-vdW-DF2": 3.02, "RPBE": 1.12, "ωB97M-V": 3.92}, "agreement": "The 4 methods with dispersion agree on the sign, and span 0.90 eV, or 24% of r²SCAN+rVV10's value. RPBE, without dispersion, has the same sign as r²SCAN+rVV10."}, {"quantity": "energy of the whole removal from the bulk crystal", "definition": "[one Zr atom's share of the bulk crystal] + 2 HBr → ZrF₂Br₂ + 2 HF", "eV": {"r²SCAN+rVV10": 2.95, "HSE06-D3(BJ)": 2.52, "rev-vdW-DF2": 2.34, "RPBE": 0.84, "ωB97M-V": 3.05}, "agreement": "The 4 methods with dispersion agree on the sign, and span 0.71 eV, or 24% of r²SCAN+rVV10's value. RPBE, without dispersion, has the same sign as r²SCAN+rVV10."}, {"quantity": "energy to take up the last ligand from another reagent", "definition": "[the surface with 1 Br on its Zr atom and 1 F fewer] + SiBr₄ → [the surface with 2 Br on its Zr atom and 2 F fewer] + SiFBr₃", "eV": {"r²SCAN+rVV10": -0.2, "HSE06-D3(BJ)": -0.18, "rev-vdW-DF2": -0.05, "RPBE": 0.26, "ωB97M-V": -0.21}, "agreement": "The 4 methods with dispersion agree on the sign, and span 0.16 eV, or 80% of r²SCAN+rVV10's value. RPBE, without dispersion, has the opposite sign to r²SCAN+rVV10."}, {"quantity": "energy of the whole removal from this site by that reagent", "definition": "[the starting surface] + 2 SiBr₄ → [the surface without its Zr atom and 4 F] + ZrF₂Br₂ + 2 SiFBr₃", "eV": {"r²SCAN+rVV10": 2.71, "HSE06-D3(BJ)": 2.53, "rev-vdW-DF2": 2.06, "RPBE": 0.2, "ωB97M-V": 2.85}, "agreement": "The 4 methods with dispersion agree on the sign, and span 0.79 eV, or 29% of r²SCAN+rVV10's value. RPBE, without dispersion, has the same sign as r²SCAN+rVV10."}], "notes": ["In the search for the surface with 2 Br on its Zr atom and 2 F fewer, the learned potential met a form 0.18 eV below its own lowest, in which a ligand was no longer bonded to the reacting atom, and which DFT didn't calculate. That form was passed over, so the state may be metastable."], "states": {"about": "All of these are r²SCAN+rVV10's, unless a key names another method. An atom's number is its place in the cell, and a bonded neighbour is any atom within about 1.3 times the sum of the covalent radii. A slab's gap and edges are those of the whole thin slab at its k-points, surface states and underside included, so they aren't the material's own. Where a molecule has no bound empty level, its LUMO is a state of its box. The dipole is the whole cell's, and is positive where its positive end is on top. Numbers differ from state to state. Positions are those of the reacting atom, its ligands and their bonded neighbours, or of the atoms around a vacancy, with the vacuum along +z.", "each": [{"state": "the starting surface", "formula": "Zr₃₂F₁₂₈", "bonded_neighbours_Å": {"Zr25": "F143 1.87, F133 2.02, F110 2.03, F119 2.04, F124 2.05, F116 2.12"}, "bonds_that_tie_it_to_the_surface_Å": {"Zr25": [2.02, 2.03, 2.04, 2.05, 2.12]}, "bader_charges_e": {"Zr25": 2.88}, "gap_eV": {"r²SCAN+rVV10": 5.56, "HSE06-D3(BJ)": 7.06}, "band_edges_from_the_vacuum_eV": {"r²SCAN+rVV10": {"highest_filled": -10.82, "lowest_empty": -5.26}, "HSE06-D3(BJ)": {"highest_filled": -11.98, "lowest_empty": -4.92}}, "dipole_e_Å": 0.01, "positions_Å": "Zr25 15.18 11.83 17.91; F110 17.09 11.22 18.23; F116 15.98 12.85 16.23; F119 13.26 11.81 17.20; F124 15.23 10.32 16.52; F133 14.82 13.74 18.44; F143 14.66 11.03 19.52"}, {"state": "the surface with 1 Br on its Zr atom and 1 F fewer", "formula": "Zr₃₂BrF₁₂₇", "other_starts_relaxed_by_dft_lie_higher_by_eV": [0.12, 0.3, 0.3], "bonded_neighbours_Å": {"Zr25": "F133 2.01, F110 2.03, F119 2.04, F124 2.05, F116 2.12, Br160 2.47"}, "bonds_that_tie_it_to_the_surface_Å": {"Zr25": [2.01, 2.03, 2.04, 2.05, 2.12]}, "ligands'_bonds_to_metal_atoms_Å": ["Br: Br160–Zr25 2.47"], "rise_from_its_starting_place_Å": 0.0, "bader_charges_e": {"Zr25": 2.75, "Br160": -0.51}, "gap_eV": {"r²SCAN+rVV10": 3.45, "HSE06-D3(BJ)": 4.37}, "dipole_e_Å": 0.07}, {"state": "the surface with 2 Br on its Zr atom and 2 F fewer", "formula": "Zr₃₂Br₂F₁₂₆", "other_starts_relaxed_by_dft_lie_higher_by_eV": [0.03, 0.17, 0.29, 0.34], "bonded_neighbours_Å": {"Zr25": "F119 2.11, F124 2.13, F116 2.16, F133 2.21, F110 2.22, Br159 2.49, Br160 2.58"}, "bonds_that_tie_it_to_the_surface_Å": {"Zr25": [2.11, 2.13, 2.16, 2.21, 2.22]}, "ligands'_bonds_to_metal_atoms_Å": ["Br: Br159–Zr25 2.49", "Br: Br160–Zr25 2.58"], "rise_from_its_starting_place_Å": 0.07, "bader_charges_e": {"Zr25": 2.64, "Br159": -0.51, "Br160": -0.57, "sum over the ligands": -1.08}, "gap_eV": {"r²SCAN+rVV10": 2.9, "HSE06-D3(BJ)": 3.78}, "band_edges_from_the_vacuum_eV": {"r²SCAN+rVV10": {"highest_filled": -8.17, "lowest_empty": -5.26}, "HSE06-D3(BJ)": {"highest_filled": -8.7, "lowest_empty": -4.91}}, "dipole_e_Å": 0.0, "positions_Å": "Zr25 15.20 11.89 17.98; F110 16.92 10.54 18.37; F116 15.90 12.89 16.20; F119 13.29 11.67 17.10; F124 15.33 10.39 16.47; F133 14.00 13.73 18.20; Br159 14.27 10.72 19.96; Br160 16.88 13.48 19.11"}, {"state": "HBr", "formula": "HBr", "bonded_neighbours_Å": {"H1": "Br2 1.42"}, "bader_charges_e": {"H1": 0.13, "Br2": -0.13}}, {"state": "HF", "formula": "HF", "bonded_neighbours_Å": {"H1": "F2 0.92"}, "bader_charges_e": {"H1": 0.72, "F2": -0.72}}, {"state": "the surface without its Zr atom and 4 F", "formula": "Zr₃₁F₁₂₄", "other_starts_relaxed_by_dft_lie_higher_by_eV": [0.0, 0.06, 0.11, 0.2], "bonded_neighbours_Å": {"F121": "Zr27 1.91", "F129": "Zr24 1.89", "F109": "Zr21 1.89", "Zr24": "F139 1.89, F129 1.89, F114 2.02, F115 2.12, F140 2.15, F120 2.17", "Zr21": "F109 1.89, F137 1.89, F138 2.05, F110 2.08, F112 2.13, F124 2.15", "Zr23": "F144 1.86, F111 2.04, F113 2.07, F116 2.07, F132 2.08, F123 2.09", "Zr26": "F89 2.03, F69 2.04, F120 2.05, F91 2.05, F67 2.09, F131 2.10, F128 2.11", "F116": "Zr23 2.07, Zr7 2.21"}, "gap_eV": {"r²SCAN+rVV10": 5.34, "HSE06-D3(BJ)": 6.87}, "dipole_e_Å": -0.05, "positions_Å": "Zr21 18.72 9.60 18.00; Zr23 11.12 11.19 16.97; Zr24 13.94 15.61 17.89; Zr26 16.74 14.57 15.05; F109 17.22 10.01 19.06; F116 12.07 10.85 15.17; F121 15.20 10.43 16.27; F129 13.27 13.93 18.42"}, {"state": "ZrF₂Br₂", "formula": "ZrBr₂F₂", "bonded_neighbours_Å": {"Zr1": "F3 1.88, F2 1.88, Br5 2.49, Br4 2.49"}, "bader_charges_e": {"Zr1": 2.49, "F2": -0.67, "F3": -0.67, "Br4": -0.58, "Br5": -0.58}, "homo_lumo_gap_eV": {"r²SCAN+rVV10": 5.04, "HSE06-D3(BJ)": 5.84}, "positions_Å": "Zr1 7.79 7.82 7.97; F2 6.40 7.15 6.89; F3 8.48 6.41 9.00; Br4 6.89 9.59 9.47; Br5 9.59 8.74 6.51"}, {"state": "ZrF₄", "formula": "ZrF₄", "bonded_neighbours_Å": {"Zr1": "F5 1.90, F3 1.90, F2 1.90, F4 1.90"}, "bader_charges_e": {"Zr1": 2.75, "F5": -0.69}}, {"state": "SiBr₄", "formula": "SiBr₄", "bonded_neighbours_Å": {"Si1": "Br4 2.19, Br3 2.19, Br5 2.19, Br2 2.19"}, "bader_charges_e": {"Si1": 2.72, "Br5": -0.68}}, {"state": "SiFBr₃", "formula": "SiBr₃F", "bonded_neighbours_Å": {"Si1": "F2 1.58, Br3 2.18, Br4 2.18, Br5 2.18"}, "bader_charges_e": {"Si1": 2.94, "F2": -0.86, "Br5": -0.69}}]}, "run_times": ["r²SCAN+rVV10 relaxation in our DFT code, with the learned potential PET-MAD choosing the steps, 20 runs (155 to 160 atoms): 52 to 201 s each on 16 vCPUs (AMD EPYC, Intel Xeon).", "r²SCAN+rVV10 single point in our DFT code, with a search for lower electronic states, 20 runs (155 to 160 atoms): 105 to 531 s each on 16 vCPUs (AMD EPYC, AMD EPYC 9755, Intel Xeon).", "search for low forms with the learned potential PET-MAD and D3(BJ), 5 runs (155 to 160 atoms): 1,900 to 3,396 s each on 16 vCPUs (AMD EPYC, Intel Xeon).", "search for low forms with the learned potential PET-MAD and D3(BJ), 3 runs (155 to 160 atoms): 2,904 to 3,748 s each on 32 vCPUs (AMD EPYC).", "rev-vdW-DF2 single point in our DFT code, with a search for lower electronic states, 5 runs (155 to 160 atoms): 51 to 175 s each on 16 vCPUs (AMD EPYC, Intel Xeon).", "RPBE single point in our DFT code, with a search for lower electronic states, 5 runs (155 to 160 atoms): 42 to 113 s each on 16 vCPUs (AMD EPYC, Intel Xeon).", "HSE06-D3(BJ) single point in our DFT code, with a search for lower electronic states, 2 runs (155 to 160 atoms): 21 to 23 s each on one H200.", "ωB97M-V single point in our DFT code, with a search for lower electronic states (160 atoms): 59 s on one H200.", "HSE06-D3(BJ) single point in our DFT code, with a search for lower electronic states, 2 runs (160 atoms): 555 to 789 s each on 16 vCPUs (AMD EPYC).", "ωB97M-V single point in our DFT code, with a search for lower electronic states, 2 runs (160 atoms): 4,542 to 5,291 s each on 16 vCPUs (AMD EPYC 9755, Intel Xeon).", "search for a molecule's low forms with the learned potential OrbMol-v2, 6 runs (2 to 5 atoms): 9 to 16 s each on 8 vCPUs (AMD EPYC, Intel Xeon).", "r²SCAN+rVV10 relaxation of a molecule in our DFT code, with the learned potential OrbMol-v2 choosing the steps, 6 runs (2 to 5 atoms): 12 to 43 s each on 16 vCPUs (AMD EPYC, Intel Xeon).", "r²SCAN+rVV10 single point of a molecule in our DFT code, with a search for lower electronic states, 6 runs (2 to 5 atoms): 32 to 158 s each on 8 vCPUs (AMD EPYC, Intel Xeon).", "rev-vdW-DF2 single point of a molecule in our DFT code, with a search for lower electronic states, 6 runs (2 to 5 atoms): 18 to 82 s each on 8 vCPUs (AMD EPYC, Intel Xeon).", "RPBE single point of a molecule in our DFT code, with a search for lower electronic states, 6 runs (2 to 5 atoms): 9 to 21 s each on 8 vCPUs (AMD EPYC, Intel Xeon).", "HSE06-D3(BJ) single point of a molecule in our DFT code, with a search for lower electronic states, 2 runs (2 atoms): 19 to 21 s each on 8 vCPUs (AMD EPYC).", "ωB97M-V single point of a molecule in our DFT code, with a search for lower electronic states, 2 runs (2 atoms): 59 to 66 s each on 8 vCPUs (AMD EPYC).", "HSE06-D3(BJ) single point in our DFT code, with a search for lower electronic states (155 atoms): 22 s on one H100.", "ωB97M-V single point in our DFT code, with a search for lower electronic states, 2 runs (155 atoms): 62 to 63 s each on one H100.", "HSE06-D3(BJ) single point of a molecule in our DFT code, with a search for lower electronic states (5 atoms): 62 s on 16 vCPUs (Intel Xeon).", "ωB97M-V single point of a molecule in our DFT code, with a search for lower electronic states (5 atoms): 52 s on 16 vCPUs (AMD EPYC).", "HSE06-D3(BJ) single point of a molecule in our DFT code, with a search for lower electronic states, 3 runs (5 atoms): 11 to 12 s each on one H200.", "ωB97M-V single point of a molecule in our DFT code, with a search for lower electronic states, 2 runs (5 atoms): 14 to 17 s each on one H200.", "ωB97M-V single point of a molecule in our DFT code, with a search for lower electronic states (5 atoms): 17 s on one H100.", "r²SCAN+rVV10 single point of the bulk crystal in our DFT code, with a search for lower electronic states (30 atoms): 18 s on 16 vCPUs (AMD EPYC).", "rev-vdW-DF2 single point of the bulk crystal in our DFT code, with a search for lower electronic states (30 atoms): 11 s on 16 vCPUs (AMD EPYC).", "RPBE single point of the bulk crystal in our DFT code, with a search for lower electronic states (30 atoms): 10 s on 16 vCPUs (AMD EPYC).", "HSE06-D3(BJ) single point of the bulk crystal in our DFT code, with a search for lower electronic states (30 atoms): 23 s on one H200.", "ωB97M-V single point of the bulk crystal in our DFT code, with a search for lower electronic states (30 atoms): 36 s on one H200."]}